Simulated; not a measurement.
{"formula": "Ba3CaLa2Cu6O13", "space_group": "Cm", "property": "magnetic ordering temperature, exchange couplings and magnons", "method": {"name": "r²SCAN linear response, with a classical Monte Carlo", "program": "The DFT code and UppASD 6.0.2", "known_error": "On insulators it came within a fifth of the measured ordering temperature for 10 of 16 in our first test, but within a quarter for only 3 of 11 in a second, where it gave 0.5 to 5 times the measured one."}, "notes": ["These values belong to the calculated collinear order, which may well not be the real one, and another order would have others.", "The spins are turned slightly, with all the electrons free to relax, and the energy is mapped on E = −Σ J e·e over pairs of unit vectors, so a positive J favours parallel spins.", "The response is on a k-mesh of 72 points, with 262 empty bands and a smearing of 0.05 eV.", "The response leaves out the U with which the crystal was relaxed.", "The model leaves out anisotropy, which can hold a collinear order against a small gain.", "The Curie–Weiss temperature is much rougher than an ordering temperature, and can have the wrong sign where couplings compete.", "A coupling's neighbours are the number of such pairs that an atom of its first site has, on average.", "With the same couplings, quantum spins S would have mean-field and Curie–Weiss temperatures (S + 1)/S times as large as these classical ones.", "On Cu, r²SCAN's magnons are probably too high, as Sr₂CuO₂Cl₂'s are by over half.", "An element's sites are numbered as they come in the structure.", "The remaining notes are on the crystal's structure and ground state.", "In our tests on ten oxides and oxychlorides of divalent Cu, the gap in r²SCAN with a U missed measured ones by 0.4 eV on average, and was from 1.0 too narrow to 0.4 too wide.", "r²SCAN+U can choose the wrong magnetic order, or give one to a crystal that really has none."], "caution": "Some of these results are doubtful; see the notes after them.", "structure": {"cell": {"a": 7.741, "b": 7.833, "c": 11.838, "beta": 89.86}, "sites": [["Ba", "2a", 0, 0, 0], ["Ba", "2a", 0.0029, 0, 0.3878], ["Ba", "2a", 0.4966, 0, 0.0045], ["Ca", "2a", 0.5012, 0, 0.7034], ["La", "2a", 0.5065, 0, 0.4099], ["La", "2a", 0.9997, 0, 0.6956], ["Cu", "4b", 0.249, 0.2505, 0.5526], ["Cu", "4b", 0.2542, 0.2257, 0.2034], ["Cu", "4b", 0.2502, 0.2502, 0.8378], ["O", "2a", 0.2506, 0, 0.8267], ["O", "2a", 0.2541, 0, 0.5541], ["O", "2a", 0.3292, 0, 0.235], ["O", "2a", 0.7452, 0, 0.5659], ["O", "2a", 0.7507, 0, 0.8286], ["O", "4b", 0.219, 0.2906, 0.3511], ["O", "4b", 0.2503, 0.2569, 0.0521], ["O", "4b", 0.4983, 0.2445, 0.5585], ["O", "4b", 0.5004, 0.2506, 0.8257]], "relaxed_in": "r²SCAN+U (U = 3 eV on Cu)", "starting_structure": "a calculated one from the Materials Project"}, "values": {"neel_temperature_K": 230, "mean_field_temperature_K": 405, "curie_weiss_temperature_K": -288, "model_keeps_the_order": false, "magnon_bandwidth_meV": null, "mean_spins_with_what_they_induce_μB": {"Cu1": 0.61, "Cu2": 0.65, "Cu3": 0.61}, "chief_couplings": [{"pair": "Cu1–Cu3", "distance_Å": 3.38, "neighbours": 1, "spins": "opposed", "J_meV": -1.5}, {"pair": "Cu2–Cu2", "distance_Å": 3.54, "neighbours": 1, "spins": "opposed", "J_meV": -70.3}, {"pair": "Cu2–Cu2", "distance_Å": 3.89, "neighbours": 2, "spins": "opposed", "J_meV": 0.34}, {"pair": "Cu1–Cu1", "distance_Å": 3.87, "neighbours": 2, "spins": "opposed", "J_meV": -19.5}, {"pair": "Cu1–Cu1", "distance_Å": 3.92, "neighbours": 2, "spins": "opposed", "J_meV": -19.9}, {"pair": "Cu1–Cu1", "distance_Å": 5.51, "neighbours": 2, "spins": "parallel", "J_meV": 8.7}, {"pair": "Cu1–Cu1", "distance_Å": 5.51, "neighbours": 2, "spins": "parallel", "J_meV": 5.4}, {"pair": "Cu3–Cu3", "distance_Å": 3.87, "neighbours": 2, "spins": "opposed", "J_meV": -17.8}, {"pair": "Cu3–Cu3", "distance_Å": 3.92, "neighbours": 2, "spins": "opposed", "J_meV": -21.2}, {"pair": "Cu3–Cu3", "distance_Å": 5.51, "neighbours": 4, "spins": "parallel", "J_meV": 6.8}, {"pair": "Cu1–Cu2", "distance_Å": 4.14, "neighbours": 1, "spins": "opposed", "J_meV": 0.34}, {"pair": "Cu2–Cu3", "distance_Å": 4.33, "neighbours": 1, "spins": "parallel", "J_meV": 0.7}]}, "ground_state": {"method": "r²SCAN+U", "program": "dft", "energy_above_hull_meV_per_atom": 19, "magnetic_order": "antiferromagnetic"}, "notes_on_the_results": {"notes": ["In this calculation it is an insulator, with a gap of 0.31 eV. That is judged on a k-mesh, between whose points so narrow a gap may close.", "All of one atom's couplings add up to: Cu1 +106, Cu2 +71.9, Cu3 +101 meV. In such a sum each counts as positive where it favours this order. The model fades them out between 7 and 14 Å, and each sum is of the faded ones, though the chief couplings are given whole. In the model, parallel spins lie 84 meV per spin above this order, with the structure held.", "Cooled in UppASD, the model ends in another collinear order, 0.22 meV per spin below this order. That gain is 0.5% of the cooled state's energy. In that state the Cu1–Cu2 pairs at 4.14 Å that are opposed in this order have a mean cosine of +1.00, and the Cu1–Cu2 pairs at 5.65 Å that are parallel in this order have a mean cosine of −1.00.", "In a classical Monte Carlo (UppASD) the cooled state orders at 230 K, against 405 K in mean field. That state isn't the collinear order that was calculated, but is nearly level with it and has no net moment either, so its temperatures are taken for the crystal's. In one direction its order has next to no stiffness, since its layers or chains are hardly coupled or since couplings cancel, and a lone layer or chain of such spins never quite orders. So the Monte Carlo's figure is only an estimate: the temperature at which the order spreads across the finite sample that was simulated, or across one of its layers. Whether and where the real crystal orders would depend on its anisotropy and on quantum fluctuations, which are left out."]}, "run_times": {"this_property": ["r²SCAN single point (25 atoms, 48 k-points, spin-polarised, light settings): 55 s on 16 vCPUs (AMD EPYC).", "r²SCAN single point with exchange couplings (25 atoms, 72 k-points, spin-polarised): 15 min on 32 vCPUs (AMD EPYC).", "UppASD, classical Heisenberg Monte Carlo temperature scan with the model's ground state (6 spins and 550 couplings per cell, supercells of some thousands of spins): 1.9 min on 16 vCPUs (AMD EPYC).", "Together these used 8.5 vCPU-hours."]}}